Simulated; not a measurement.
{"formula": "BiCd4O(BO3)3", "space_group": "Cm", "property": "elastic stiffness", "method": {"name": "r²SCAN, from the stresses under small strains with the atoms relaxed, at 0 K", "program": "dft", "known_error": "In our tests of r²SCAN on semiconductors and insulators without moments, the bulk modulus was typically 6% from the measured one (167 crystals), and the shear modulus 4%, mostly too high (57)."}, "notes": ["The values leave out spin–orbit coupling."], "caution": "Some of these results are doubtful; see the notes after them.", "values": {"bulk_modulus_GPa": null, "shear_modulus_GPa": null, "young_modulus_GPa": null, "poisson_ratio": null, "elastically_stable": null, "elastic_constants_GPa": null, "density_g_per_cm3": 6.42}, "structure": {"cell": {"a": 8.003, "b": 15.795, "c": 3.533, "beta": 99.86}, "sites": [["Bi", "2a", 0.0052, 0, -0.0053], ["Cd", "4b", 0.1482, 0.3854, 0.3417], ["Cd", "4b", 0.272, 0.1814, 0.6478], ["B", "2a", 0.3859, 0, 0.719], ["B", "4b", 0.4583, 0.3012, 0.0948], ["O", "2a", 0.213, 0, 0.5936], ["O", "2a", 0.8183, 0, 0.4242], ["O", "4b", 0.098, 0.1464, 0.0827], ["O", "4b", 0.3008, 0.3229, 0.898], ["O", "4b", 0.4785, 0.2298, 0.3165], ["O", "4b", 0.4696, 0.0763, 0.7789]], "relaxed_in": "r²SCAN", "starting_structure": "a measured one from the Crystallography Open Database"}, "ground_state": {"method": "r²SCAN", "program": "dft", "energy_above_hull_meV_per_atom": 3, "magnetic_order": "none"}, "notes_on_the_results": {"notes": ["A strain of about 1% moves atoms by up to 0.49 Å, and that cell ends about 3 meV per atom below the relaxed crystal. So the crystal is unstable, or only a small barrier keeps it from a lower structure, and there are no reliable elastic constants. Atoms of the site O4, counting that element's sites in the structure's order, move furthest, one of them roughly along [110], under the strain ε₂ = +1%, ε₄ = −1.5% (x along a and y in the plane of a and b).", "A linear fit to the stresses all the same gives, in GPa, C₁₁ = 178, C₁₂ = 77.1, C₁₃ = 114, C₂₂ = 169, C₂₃ = 99.8, C₃₃ = 159, C₄₄ = 32.0, C₅₅ = 31.3, C₆₆ = −23.7, C₁₅ = 9.4, C₂₅ = 9.9, C₃₅ = 8.7, C₄₆ = −26.0 (atoms relaxed under strains of about 1%, x along a and y in the plane of a and b). By those the crystal would be mechanically unstable, but such a fit can't show that it is. These numbers may be far off, and don't count as results.", "That fit includes the lower structure's stress, so its numbers aren't this crystal's.", "The remaining notes are on the crystal's structure and ground state.", "Without spin–orbit coupling, a wide gap in r²SCAN of an oxide of Bi is typically within about 10% of the measured edge of absorption."]}, "run_times": {"this_property": ["r²SCAN relaxation in a fixed cell for the elastic constants, 8 runs (18 atoms, 84 k-points): from 50 s (7 steps) to 3.4 min (10 steps) on 4 vCPUs, summing to 18 min."]}}